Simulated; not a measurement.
{"formula": "Sr2PdPt3In4", "space_group": "P-4m2", "property": "orbital make-up of the electronic states", "method": {"name": "r²SCAN, with Löwdin's projections of the states", "program": "our DFT code", "known_error": "In our tests on 61 crystals, our DFT code and VASP agreed within 0.05 eV on a centre and 1 point on a share nine times in ten, but another choice of orbitals often changes a share by 10 to 60% of itself, and typically moves a centre by 0.1 eV, or by 0.3 for an early metal's d and 0.7 for a metal's p."}, "notes": ["Our DFT code projects the states on free atoms' orbitals, made orthogonal by Löwdin's method, and our own script averages over energy, so counts and shares are approximate.", "A shell's centre is the mean energy of the middle 80% of its filled states, over all its element's atoms, and its marks are the means around their 10% and 90% points. Its count includes its share of the bonds, so a formally empty shell has one too.", "Energies are from the Fermi level, and states are counted down to −12 eV, or −17 for In 5s and In 5p. A shell may have gaps between its marks, so its centre is a mean and needn't be a level. Weight in a distant band can pull a mark far out, and the centre too.", "Densities of states are of both spins, and are converged to about 5%, except beside narrow peaks and in dips. Those at the Fermi level are averaged over about 0.1 eV, so beside a steep edge they take in its tail.", "The rest of the states lies in shells that aren't named, such as most elements' outer s, or in no orbital, as between the atoms. Most metals' empty p shells aren't projected on, so their neighbours' counts and shares take in part of that weight.", "The empty d shell of Sr is projected on for the shares, and not for the counts.", "The d shell of Sr is wide enough to take in part of the neighbours' states, so its weight at the Fermi level can be too high.", "These states are calculated without spin–orbit coupling, which would split In 5p and Pt 5d."], "structure": {"cell": {"a": 4.711, "c": 10.559}, "sites": [["Sr", "2g", 0, 0.5, 0.2378], ["Pd", "1a", 0, 0, 0], ["Pt", "1b", 0.5, 0.5, 0], ["Pt", "2g", 0, 0.5, 0.6296], ["In", "1c", 0.5, 0.5, 0.5], ["In", "1d", 0, 0, 0.5], ["In", "2g", 0, 0.5, 0.8799]], "relaxed_in": "r²SCAN", "starting_structure": "a calculated one from the Alexandria database"}, "values": {"filled_shells": {"Pd 4d": {"electrons_per_atom": 9.5, "centre_eV": -2.94, "lower_mark_eV": -4.1, "upper_mark_eV": -2.0}, "Pt 5d": {"electrons_per_atom": 9.2, "centre_eV": -3.09, "lower_mark_eV": -4.3, "upper_mark_eV": -2.1}, "In 5s": {"electrons_per_atom": 1.3, "centre_eV": -5.79, "lower_mark_eV": -7.9, "upper_mark_eV": -1.3}, "In 5p": {"electrons_per_atom": 2.2, "centre_eV": -2.91, "lower_mark_eV": -5.9, "upper_mark_eV": -0.4}}, "states_at_the_fermi_level_per_eV_per_atom": 0.47, "mean_states_per_eV_per_atom_in_ranges_from_the_fermi_level": {"−1.5 to 0 eV": 0.38, "−0.3 to 0 eV": 0.48, "0 to 0.3 eV": 0.45, "0 to 1.5 eV": 0.44}, "shares_at_the_fermi_level_percent": {"In 5p": 43, "Pt 5d": 18, "Sr 4d": 17, "In 5s": 7, "Pd 4d": 5, "the rest": 10}, "states_at_the_fermi_level_per_eV_per_atom_of_its_element": {"Sr 4d": 0.39, "Pd 4d": 0.22, "Pt 5d": 0.28, "In 5s": 0.086, "In 5p": 0.51}}, "ground_state": {"method": "r²SCAN", "program": "our DFT code", "energy_above_hull_meV_per_atom": 7, "magnetic_order": "none"}, "notes_on_the_results": {"notes": ["Within 1.5 eV of the Fermi level the density of states, per eV and atom and averaged over about 0.1 eV, is highest (0.51) at +0.65 eV. Within 1.5 eV of the Fermi level it is lowest (0.29) at −1.35 eV."]}, "run_times": {"this_property": ["Our DFT code, r²SCAN single point with density of states, 2 runs (10 atoms, 256 k-points, 1,372-point k-mesh for the density of states): 34 to 45 s each on 16 vCPUs (AMD EPYC).", "Of these, the runs added for the analysis of the shells (methods run: r²SCAN) used 12 vCPU-minutes.", "Of these, the runs added for the analysis of the Fermi level (methods run: r²SCAN) used 9.1 vCPU-minutes.", "A calculation may also rest on runs that weren't added for it."]}}